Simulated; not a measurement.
{"formula": "Ba5PN5", "space_group": "C2/m", "property": "electric field gradients and quadrupole couplings", "method": {"name": "r²SCAN", "program": "dft", "known_error": "In our tests on 74 crystals, none a known magnet or with a U, 83 quadrupole couplings lay typically 10% from the measured ones, but small ones can be far off, and in four salts with nearly degenerate d orbitals Fe's Mössbauer splittings were mostly 1.6 to 3 times too large."}, "notes": ["The gradients are for atoms at rest. Vzz is the tensor's principal value of largest size. A coupling is the size of eQVzz/h, for the isotope's tabulated quadrupole moment Q (Stone, IAEA, INDC(NDS)-0833, 2021). A site's number counts its element's sites in the structure's order.", "The gradients are those of the magnetic state, whose order, uneven filling of the orbitals or slight distortion can give a site a gradient or an asymmetry that the structure's symmetry forbids. Where it makes a site's atoms differ, the largest is given. An NQR line leaves out the hyperfine field of that order, which would split it."], "caution": "Some of these results are doubtful; see the notes after them.", "values": {"sites": {"Ba1": {"Vzz_1e21_V_per_m2": -16.9, "asymmetry": 0.5, "isotope": "137Ba", "quadrupole_coupling_size_MHz": 96.4, "highest_NQR_line_MHz": 50.1}, "Ba2": {"Vzz_1e21_V_per_m2": 16.4, "asymmetry": 0.26, "isotope": "137Ba", "quadrupole_coupling_size_MHz": 93.9, "highest_NQR_line_MHz": 47.5}, "Ba3": {"Vzz_1e21_V_per_m2": -20.8, "asymmetry": 0.76, "isotope": "137Ba", "quadrupole_coupling_size_MHz": 119, "highest_NQR_line_MHz": 64.8}, "Ba4": {"Vzz_1e21_V_per_m2": 17.9, "asymmetry": 0.4, "isotope": "137Ba", "quadrupole_coupling_size_MHz": 102, "highest_NQR_line_MHz": 52.4}, "P": {"Vzz_1e21_V_per_m2": 0.71, "asymmetry": 0.14}, "N1": {"Vzz_1e21_V_per_m2": 0.34, "asymmetry": 0.04, "Vzz_axis": "towards a neighbouring Ba", "isotope": "14N", "quadrupole_coupling_size_MHz": 0.169, "highest_NQR_line_MHz": 0.128}, "N2": {"Vzz_1e21_V_per_m2": 1.84, "asymmetry": 0.89, "Vzz_axis": "at 15° to its shortest bond (to P)", "isotope": "14N", "quadrupole_coupling_size_MHz": 0.912, "highest_NQR_line_MHz": 0.887}, "N3": {"Vzz_1e21_V_per_m2": 1.7, "asymmetry": 0.4, "Vzz_axis": "towards a neighbouring P", "isotope": "14N", "quadrupole_coupling_size_MHz": 0.839, "highest_NQR_line_MHz": 0.713}}}, "structure": {"cell": {"a": 10.476, "b": 11.536, "c": 9.324, "beta": 110.57}, "sites": [["Ba", "4i", 0.0757, 0, 0.202], ["Ba", "4i", 0.329, 0, 0.0022], ["Ba", "4i", 0.4008, 0, 0.6352], ["Ba", "8j", 0.1763, 0.2633, 0.7614], ["P", "4g", 0, 0.2412, 0], ["N", "4i", 0.3482, 0, 0.3185], ["N", "8j", 0.054, 0.3252, 0.1559], ["N", "8j", 0.1249, 0.1523, 0.9946]], "relaxed_in": "r²SCAN", "starting_structure": "a guess, made by putting other elements into another crystal's structure, and relaxing or resizing it with learned potentials"}, "ground_state": {"method": "r²SCAN", "program": "dft", "energy_above_hull_meV_per_atom": 0, "magnetic_order": "ferrimagnetic", "kind_of_order_is_decided_in_this_method": false}, "notes_on_the_results": {"notes": ["By Löwdin's projections, N1's p orbital along the axis of Vzz holds 1.31 electrons, and the two across it 1.38 each on average; N2's p orbital along the axis of Vzz holds 1.36 electrons, and the two across it 1.48 each on average; N3's p orbital along the axis of Vzz holds 1.36 electrons, and the two across it 1.46 each on average. These counts move charge from anions to cations, so they compare only between sites with like neighbours, and to about 0.03 electron. In our tests an imbalance of under 0.2 electron followed the gradient poorly.", "At Ba1, Ba2, Ba3, Ba4 and P, a coarser mesh of k-points may change the gradient by up to a quarter, or by 0.04 × 10²¹ V/m² where it is small.", "Where the asymmetry is near 1, Vzz's sign and axis say little.", "The remaining notes are on the crystal's structure and ground state.", "The magnetic order is undecided, since a rougher run with opposed spins, which are slight within the atomic spheres, ended near or below parallel spins and wasn't followed up. DFT often gives a metal weak moments that the real one lacks, so this one's may not be real.", "The ground state's Fermi level lies about 0.7 eV below a gap of about 0.3 eV, with 2 holes between them for every 22 atoms."]}, "run_times": {"this_property": ["r²SCAN single point with electric field gradients, 2 runs (22 atoms, spin-polarised): 1.9 min (192 k-points) and 2.4 min (360 k-points) on 16 vCPUs (AMD EPYC).", "r²SCAN single point (22 atoms, 192 k-points, spin-polarised): 2.8 min on 16 vCPUs (AMD EPYC).", "Together these used 1.9 vCPU-hours."]}}